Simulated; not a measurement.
{"formula": "AsP5", "space_group": "Cm", "property": "refractive index and optical absorption", "method": {"name": "r²SCAN+rVV10 by independent particles, moved to HSE06's gap, without excitons, local fields, phonons or spin–orbit coupling", "program": "dft", "known_error": "In our tests on 54 crystals with direct gaps over 1.2 eV, it missed the refractive index measured below the gap by 3% on average, while Abbe numbers were about a quarter too high, and absorption near the edge was often only half the measured."}, "notes": ["Local fields would lower the index and the absorption most for light polarised perpendicular to its layers. In our tests on four layered semiconductors, that index less the one within the layers was 0.2 to 0.6 too high, so a large birefringence may be half the real one, and a small one many times too small or of the wrong sign.", "Coordinates of k are in the reciprocal axes of the conventional cell."], "caution": "Some of these results are doubtful; see the notes after them.", "values": {"refractive_index_at_long_wavelengths": 3.43, "electronic_permittivity": 11.8, "refractive_index_at_589_nm": 3.8, "refractive_index_at_589_nm_by_polarisation": {"at 13° from c": 3.45, "at 44° from a": 3.95, "along b": 3.99}, "birefringence_at_long_wavelengths": 0.519, "birefringence_at_589_nm": 0.536, "abbe_number": null, "onset_of_direct_absorption_at_1_per_μm_eV": 0.81, "onset_above_band_gap_eV": 0.04, "onset_of_direct_absorption_at_10_per_μm_eV": 2.42, "direct_absorption_at_589_nm_per_μm": 6.7, "efficiency_of_an_ideal_solar_cell_0.5_μm_thick_by_direct_absorption_percent": 22.5}, "structure": {"cell": {"a": 10.765, "b": 3.351, "c": 8.118, "beta": 121.87}, "sites": [["As", "2a", 0, 0, 0], ["P", "2a", 0.0369, 0, 0.4886], ["P", "2a", 0.2589, 0, 0.1387], ["P", "2a", 0.4263, 0, 0.7675], ["P", "2a", 0.6025, 0, 0.701], ["P", "2a", 0.7919, 0, 0.3449]], "relaxed_in": "r²SCAN+rVV10", "starting_structure": "a calculated one from the Alexandria database"}, "ground_state": {"method": "r²SCAN+rVV10", "program": "dft", "energy_above_hull_meV_per_atom": 30, "magnetic_order": "none"}, "notes_on_the_results": {"notes": ["Every transition is moved up by 0.37 eV, which makes the least direct gap 0.77 eV, as in HSE06. That is also its band gap.", "The transition across r²SCAN+rVV10's least direct gap, at the zone-boundary point k = (1, 0, −0.5), is weak: its Kane energy 2|p|²/m is 0.65 eV, as a mean over polarisations. No transition at that point up to 3.0 eV higher has a mean Kane energy of 1 eV.", "Some polarisation reaches 1 per μm at 0.77 eV, and at 1.82 eV all of them do, a spread of 1.05 eV. The first polarisation lies nearly perpendicular to the ab plane and the last along b, 90° apart.", "Up to 8 eV, the mean ε₂, smoothed, has a peak of 20 at 5.1 eV.", "Light of 589 nm lies above the direct gap, so the index there is the real part of a complex one, which we haven't tested and which can change fast with the wavelength. The mean index rises by 0.3664 from 656 to 486 nm, for an Abbe number of 7.7, which doesn't count, since the crystal absorbs at or near those wavelengths.", "Sunlight (AM1.5G) offers 56.5 mA/cm² above the band gap of 0.77 eV, of which a film 500 nm thick on a mirror, with no reflection at its front, absorbs 50.5. With only the radiative loss of a perfect absorber with that gap, a film's efficiency would be 22.5%.", "The onsets share the error of HSE06's gap. In our tests on 27 semiconductors to which it gave under 1 eV, HSE06 missed the measured gap by 0.2 eV on average.", "The remaining notes are on the crystal's structure and ground state.", "In r²SCAN+rVV10, a gap as narrow as this crystal's is often half the real one, or less."]}, "run_times": {"this_property": ["HSE06 single point with band energies (6 atoms, 135 k-points, bands at 9 k-points): 17 s on 16 vCPUs (AMD EPYC).", "r²SCAN+rVV10 single point with independent-particle optics, 2 runs (6 atoms, 288 k-points): 23 s (1 k-point for the optics, 9 empty bands) and 2.3 min (25 empty bands) on 4 vCPUs (AMD EPYC).", "Together these used 15 vCPU-minutes."]}}